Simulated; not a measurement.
{"material": "amorphous Si₅₄Al₄₆ oxide", "family": "silicate glasses and oxynitrides", "design": {"base": "Si", "second": "Al", "second_percent": 46, "third": null, "third_percent": 0, "fourth": null, "fourth_percent": 0, "nitrogen": 0}, "nominal_atomic_percent": {"Al": 16.61, "O": 63.9, "Si": 19.49}, "method": "One cell of this glass, which learned potentials quenched from the melt and DFT then relaxed. One cell's values scatter about the glass's. Springs kept the hot anions from pairing. So fast a quench leaves more disorder than a real glass has, and the composition may really crystallise or unmix. VASP then calculated the cells in r²SCAN+rVV10 at one k-point, without spin. A learned potential proposes how the ions follow a strain or a field, and directions in which it slides are pinned. That can leave one cell's modulus a fifth too high. The moduli are Voigt's averages, an upper bound. Neighbours are counted within 1.32 times the cation's usual distance to its three nearest anions, and their means are over the cations. The mean bond length averages each kind of bond's median. The formation energy is from the elements' crystals and molecules, with no correction. The electrons' responses are plain r²SCAN's. The spectrum is of independent electrons on a finer mesh, with the empty bands raised by HSE06's shift. Tauc's line is fitted where α is 30,000 to 200,000 per cm, and no gap is given where it ends well below the cells' lowest transitions. The index is at 633 nm, from ε∞ in a finite field, with that spectrum's dispersion.", "check_against_measurements": {"summary": "Against measurements on dense films and bulk glasses of oxides and oxynitrides, this method's mean error, and its root-mean-square error in a change, were: density 1% low and 5% (45 cases); Young's modulus 18% low and 21% (29 cases); index 1% high and 3% (34 cases); dielectric constant κ 3% low and 37% (76 cases); Tauc gap 13% low and 23% (31 cases, and 1 with no value). Over amorphous materials of all sorts, they were 1% high and 2% for 50 bond lengths, and 1% high and 13% for 53 coordination numbers. No formation energy or thermal conductivity was compared.", "properties": {"density": {"bar": "met", "least_change_taken_as_resolved": "12%"}, "Young's modulus": {"bar": "missed, with an error in a change of 21% (23% among films), against a bar of 11% and 64% for predicting no change", "least_change_taken_as_resolved": "26%"}, "refractive index": {"bar": "missed, with an error in a change of 4.1% among films, against a bar of 3.5% and 19% for predicting no change", "least_change_taken_as_resolved": "7%"}, "dielectric constant κ": {"bar": "missed, with an error in a change of 37% (45% among films), against a bar of 15% and 90% for predicting no change", "least_change_taken_as_resolved": "57%"}, "Tauc gap": {"bar": "missed, with an error in a change of 23%, against a bar of 9% and 39% for predicting no change", "least_change_taken_as_resolved": "26%"}, "mean bond length": {"bar": "missed, with an error in a change of 2.7% among films, against a bar of 2% and 22% for predicting no change", "least_change_taken_as_resolved": "4%"}, "mean coordination number": {"bar": "missed, with an error in a change of 13% (15% among films), against a bar of 10% and 69% for predicting no change", "least_change_taken_as_resolved": "17%"}}}, "atoms_in_the_cell": {"Al": 16, "O": 62, "Si": 19}, "density_g_per_cm3": 2.515, "youngs_modulus_gpa": 72.193, "mean_coordination": 4.2, "mean_bond_length_angstrom": 1.707, "formation_energy_ev_per_atom": -3.024, "static_dielectric_constant": 5.395, "refractive_index": 1.536, "tauc_gap_ev": 6.266, "bulk_modulus_gpa": 50.192, "shear_modulus_gpa": 28.642, "electronic_dielectric_constant": 2.331, "hse06_gap_between_levels_at_gamma_ev": 5.811, "failures": [], "structure_from_the_learned_potential": {"cubic_cell_side_angstrom": 10.914, "positions_angstrom": {"Al": [[1.777, 3.787, 5.617], [2.492, 10.595, 1.797], [3.722, 2.736, 1.134], [6.212, 3.809, 10.896], [1.037, 3.475, 2.847], [4.71, 8.302, 2.205], [3.917, 6.857, 7.89], [8.254, 7.196, 3.669], [3.212, 8.95, 6.498], [7.929, 9.63, 4.717], [1.602, 0.475, 4.792], [5.719, 7.898, 5.249], [4.205, 5.695, 1.178], [7.354, 6.036, 0.969], [8.855, 3.492, 10.221], [3.674, 2.34, 4.161]], "O": [[9.847, 3.999, 8.926], [1.198, 7.133, 2.935], [7.947, 9.95, 0.34], [3.019, 1.129, 1.093], [3.101, 4.504, 0.56], [0.094, 6.191, 8.035], [8.091, 2.047, 7.205], [4.082, 9.939, 2.577], [3.412, 7.235, 1.581], [3.351, 9.035, 4.794], [5.601, 3.031, 1.549], [5.546, 8.331, 0.716], [2.813, 3.013, 2.753], [5.308, 1.798, 3.747], [6.178, 3.865, 6.839], [3.639, 9.534, 10.122], [3.694, 3.672, 5.446], [2.301, 7.662, 7.433], [0.677, 4.294, 1.343], [7.908, 4.479, 0.428], [5.562, 1.725, 8.065], [5.325, 7.417, 3.571], [9.587, 0.413, 2.149], [1.376, 10.351, 6.162], [7.888, 10.542, 6.18], [10.443, 2.647, 2.959], [8.39, 7.362, 0.677], [1.072, 4.774, 4.222], [1.35, 6.593, 0.297], [4.394, 7.152, 9.498], [4.711, 2.921, 10.323], [5.82, 9.773, 4.67], [9.759, 6.387, 3.817], [3.398, 0.584, 4.565], [7.529, 7.871, 5.154], [3.366, 1.07, 9.338], [1.085, 10.701, 3.181], [9.345, 2.297, 0.433], [5.732, 5.535, 0.338], [9.698, 9.84, 4.317], [8.05, 0.024, 8.836], [5.474, 5.809, 5.279], [7.19, 3.288, 9.356], [1.342, 10.372, 8.811], [7.179, 6.09, 2.769], [7.823, 2.174, 2.667], [7.845, 8.781, 2.832], [1.621, 2.229, 4.852], [4.718, 7.896, 6.7], [4.502, 5.169, 2.78], [1.374, 4.521, 9.6], [3.975, 5.231, 7.398], [0.976, 3.955, 7.087], [10.142, 8.983, 1.786], [5.931, 0.577, 10.368], [3.669, 10.178, 7.572], [6.214, 9.132, 9.331], [10.157, 0.395, 7.397], [10.772, 8.693, 7.425], [1.784, 9.147, 1.184], [0.735, 6.966, 5.55], [6.468, 4.067, 3.912]], "Si": [[0.303, 4.607, 8.387], [4.89, 1.519, 9.522], [4.87, 4.595, 6.245], [4.322, 10.187, 4.205], [6.791, 2.749, 7.831], [4.936, 8.523, 10.137], [7.064, 10.368, 9.96], [8.563, 8.822, 1.322], [0.41, 6.33, 4.098], [0.685, 7.345, 7.118], [6.368, 2.748, 2.997], [2.963, 10.476, 8.967], [9.319, 1.996, 2.016], [1.783, 7.594, 1.494], [0.415, 10.222, 7.476], [8.525, 0.472, 7.351], [1.541, 4.967, 0.208], [5.784, 5.568, 3.626], [10.385, 10.177, 2.903]]}}, "structure_relaxed_by_dft": {"cubic_cell_side_angstrom": 10.892, "positions_angstrom": {"Al": [[1.771, 3.77, 5.609], [2.5, 10.579, 1.789], [3.718, 2.74, 1.133], [6.207, 3.799, 10.871], [1.038, 3.472, 2.838], [4.715, 8.295, 2.198], [3.883, 6.856, 7.882], [8.241, 7.172, 3.657], [3.172, 8.953, 6.48], [7.915, 9.595, 4.703], [1.605, 0.455, 4.792], [5.704, 7.867, 5.259], [4.203, 5.69, 1.158], [7.355, 6.016, 0.962], [8.841, 3.457, 10.212], [3.656, 2.331, 4.16]], "O": [[9.822, 3.968, 8.915], [1.226, 7.118, 2.936], [7.942, 9.94, 0.328], [3.028, 1.131, 1.082], [3.093, 4.496, 0.556], [0.073, 6.174, 8.031], [8.072, 2.059, 7.164], [4.084, 9.925, 2.57], [3.422, 7.233, 1.562], [3.344, 9.008, 4.775], [5.591, 3.032, 1.548], [5.556, 8.326, 0.714], [2.805, 3.009, 2.748], [5.293, 1.799, 3.75], [6.163, 3.889, 6.841], [3.642, 9.534, 10.116], [3.683, 3.667, 5.434], [2.273, 7.658, 7.426], [0.665, 4.292, 1.342], [7.907, 4.457, 0.435], [5.541, 1.728, 8.032], [5.314, 7.402, 3.566], [9.549, 0.394, 2.196], [1.397, 10.293, 6.159], [7.88, 10.537, 6.143], [10.435, 2.631, 2.966], [8.377, 7.347, 0.664], [1.075, 4.759, 4.214], [1.347, 6.586, 0.291], [4.372, 7.142, 9.49], [4.703, 2.93, 10.298], [5.821, 9.748, 4.662], [9.748, 6.369, 3.781], [3.396, 0.576, 4.565], [7.514, 7.843, 5.141], [3.344, 1.088, 9.31], [1.092, 10.669, 3.183], [9.329, 2.257, 0.442], [5.733, 5.526, 0.33], [9.7, 9.767, 4.331], [8.044, 0.036, 8.802], [5.451, 5.812, 5.274], [7.182, 3.262, 9.342], [1.336, 10.346, 8.8], [7.163, 6.077, 2.755], [7.81, 2.176, 2.679], [7.832, 8.767, 2.824], [1.627, 2.206, 4.86], [4.684, 7.888, 6.692], [4.479, 5.165, 2.764], [1.371, 4.508, 9.579], [3.936, 5.229, 7.386], [0.961, 3.941, 7.068], [10.133, 8.958, 1.779], [5.924, 0.586, 10.339], [3.67, 10.161, 7.564], [6.203, 9.119, 9.292], [10.149, 0.413, 7.36], [10.719, 8.678, 7.417], [1.783, 9.139, 1.18], [0.723, 6.956, 5.543], [6.444, 4.073, 3.914]], "Si": [[0.293, 4.588, 8.371], [4.873, 1.527, 9.497], [4.845, 4.597, 6.24], [4.323, 10.164, 4.2], [6.776, 2.751, 7.809], [4.933, 8.513, 10.117], [7.057, 10.355, 9.925], [8.552, 8.808, 1.309], [0.419, 6.315, 4.088], [0.66, 7.33, 7.113], [6.354, 2.748, 3.0], [2.956, 10.463, 8.955], [9.303, 1.978, 2.031], [1.793, 7.586, 1.487], [0.408, 10.198, 7.467], [8.515, 0.487, 7.316], [1.534, 4.96, 0.206], [5.757, 5.575, 3.616], [10.375, 10.134, 2.916]]}}, "run_times": ["melt and quench on the learned potential PET-MAD-S 1.6, 3 runs (97 atoms): 6,291 to 6,544 s each on 4 vCPUs (AMD EPYC).", "r²SCAN+rVV10 relaxation in VASP, 6 runs (97 atoms): 187 to 283 s each on 16 vCPUs (AMD EPYC, Intel Xeon).", "r²SCAN response to a field in VASP, 4 runs (97 atoms): 554 to 899 s each on 16 vCPUs (AMD EPYC, Intel Xeon).", "r²SCAN+rVV10 force constants in VASP, 4 runs (97 atoms): 357 to 645 s each on 16 vCPUs (AMD EPYC, Intel Xeon).", "r²SCAN+rVV10 elastic constants in VASP, 6 runs (97 atoms): 476 to 868 s each on 16 vCPUs (AMD EPYC, Intel Xeon).", "HSE06 levels in VASP, 4 runs (97 atoms): 97 to 128 s each on 16 vCPUs (AMD EPYC).", "r²SCAN optical spectrum in VASP, 4 runs (97 atoms): 297 to 627 s each on 16 vCPUs (AMD EPYC, Intel Xeon).", "melt and quench on the learned potential PET-MAD-S 1.6 (with VASP's single points, to correct its pressure), 3 runs (97 atoms): 6,417 to 6,493 s each on 4 vCPUs (AMD EPYC).", "r²SCAN response to a field in VASP (again, by damped steps, as the Born charges had missed their sum rule), 2 runs (97 atoms): 1,303 to 1,658 s each on 16 vCPUs (AMD EPYC)."]}